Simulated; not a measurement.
{"formula": "C8H24F6N2Tc", "space_group": "R-3", "property": "relaxed structure and formation energy", "method": {"name": "r²SCAN+rVV10", "program": "dft", "known_error": "On molecular and organic crystals with hydrogen in our tests, none with a Hubbard U, it put 14 formation energies 0.1 eV per atom below their measured enthalpies, and made volumes 5% too small, on average. Its competing phases and elements may have used any of our builds. Put on one zero, their energies agreed within 0.13 meV per atom in nine of ten, but about one magnetic run in fifty ended in another state."}, "notes": ["The hull is built from a list of measured and predicted phases of these elements, in the same method. Most of those were relaxed by a learned potential and then loosely by DFT, which in a few left the potential's cell as it was.", "In our tests the cohesive energies of 22 transition metals missed by 0.4 eV per atom on average, and a compound carries its elements' errors in proportion.", "The density takes Tc's mass number as 98.", "The formation energy leaves out zero-point energy, which matters with so much hydrogen.", "The cohesive energy is relative to free atoms, and not to free molecules.", "An organic compound can lie far above the hull and still keep, since its bonds change only over high barriers.", "The groups are judged by their atoms' distances, and leave out bonds to metals.", "A label such as H1 counts that element's sites, in the structure's order.", "The formation energy is relative to N₂ molecules, H₂ molecules, hcp Tc, graphite and F₂ molecules.", "Our list of phases has no other structure of this formula, so none was compared.", "Technetium has no stable isotope, so this crystal is radioactive.", "Without a U, the gap in r²SCAN+rVV10 of a compound with moments on an open d shell can be several times too narrow.", "r²SCAN+rVV10 can choose the wrong magnetic order, or give one to a crystal that really has none."], "caution": "Some of these results are doubtful; see the notes after them.", "structure": {"cell": {"a": 7.745, "c": 20.148}, "sites": [["N", "6c", 0, 0, 0.244], ["H", "18f", 0.0553, 0.2949, 0.7618], ["H", "18f", 0.0491, 0.8978, 0.6649], ["H", "18f", 0.026, 0.4643, 0.9047], ["H", "18f", 0.0531, 0.8535, 0.1653], ["Tc", "3a", 0, 0, 0], ["C", "6c", 0, 0, 0.3182], ["C", "18f", 0.0541, 0.8512, 0.2193], ["F", "18f", 0.0575, 0.8301, 0.0557]], "relaxed_in": "r²SCAN+rVV10", "before_relaxation": {"source": "a measured one from the Crystallography Open Database", "space_group": "R-3", "cell": {"a": 7.992, "c": 20.039}, "sites": [["N", "6c", 0, 0, 0.2481], ["H", "18f", 0.0222, 0.2631, 0.7612], ["H", "18f", 0.0418, 0.9135, 0.6618], ["H", "18f", 0.0471, 0.474, 0.9054], ["H", "18f", 0.0642, 0.8654, 0.175], ["Tc", "3a", 0, 0, 0], ["C", "6c", 0, 0, 0.3222], ["C", "18f", 0.0644, 0.8651, 0.2229], ["F", "18f", 0.0651, 0.8434, 0.0553]]}}, "values": {"formation_energy_eV_per_atom": -0.64, "energy_above_hull_meV_per_atom": 89, "cohesive_energy_eV_per_atom": 4.04, "band_gap_eV": 2.93, "gap_is_direct": false, "least_direct_gap_eV": 4.28, "density_g_per_cm3": 1.71, "volume_Å3_per_atom": 8.51, "magnetic_order": "ferromagnetic", "kind_of_order_is_decided_in_this_method": false, "net_moment_μB_per_formula_unit": 3.0, "covalent_groups_of_non_metals_per_formula_unit": {"C4H12N": 2}, "dimensions_of_bonding": 0, "is_polar": false, "nearest_neighbours_Å": {"H–C": 1.09, "N–C": 1.49, "Tc–F": 1.94}, "neighbours": {"N": "4 C at 1.49 Å", "H1, H2, H3 and H4": "1 C at 1.09 Å", "Tc": "6 F at 1.94 Å [TcF₆ octahedron]", "C1 and C2": "3 H at 1.09 Å and 1 N at 1.49 Å", "F": "1 Tc at 1.94 Å"}, "lowest_mixture_of_other_formulas": [{"formula": "CH4", "space_group": "I-43m", "share_of_atoms": 0.366, "formation_energy_eV_per_atom": -0.258, "structure_is_from": "the Materials Project"}, {"formula": "NH4(HF)3F", "space_group": "R3c", "share_of_atoms": 0.293, "formation_energy_eV_per_atom": -1.365, "structure_is_from": "the Materials Project"}, {"formula": "NH4HF2", "space_group": "Pmna", "share_of_atoms": 0.195, "formation_energy_eV_per_atom": -1.183, "structure_is_from": "the Materials Project"}, {"formula": "C", "share_of_atoms": 0.11}, {"formula": "Tc2C", "space_group": "P6_3/mmc", "share_of_atoms": 0.037, "formation_energy_eV_per_atom": -0.105, "structure_is_by_analogy": true}], "energy_above_that_mixture_meV_per_atom": 89}, "measured": ["Measured at 200 K: a = 7.992 Å and c = 20.039 Å (Inorganic Chemistry, 2013; COD 4335233). The relaxed volume is 5.6% smaller. In the measured cell, the relaxed fractional coordinates put every atom but H within 0.13 Å of its measured place, and every H within 0.26 Å. A measured place of H is often rough, above all where it was found with X-rays, which hardly see H and put it too near the atom that it is bonded to.", "Measured: volume 9.01 Å³/atom (200 K, diffraction)."], "notes_on_the_results": {"notes": ["DFT reaches this structure both by itself and after a learned potential has taken the relaxation's first steps. No distortion of lower symmetry was looked for, except any that an order of spins or orbitals brings, so the crystal may be unstable against one.", "Its volume ends 6% smaller than in the measured structure from which it began. The calculation leaves out thermal and zero-point expansion.", "The strongest bonds, judged by their lengths, form separate C₄H₁₂N and TcF₆ groups, and the shortest contact between those is H–F at 2.19 Å. Between atoms other than H it is C–F at 3.20 Å.", "The magnetic order is undecided, since the lowest states are too close to rank with confidence. The spins lie 7.7 Å or more apart and hardly couple, so they would be paramagnetic at all but the lowest temperatures.", "The band gap runs from the top of the valence bands at the zone-boundary point k = (0.5, 0, 0.5) in the majority spin to the bottom of the conduction bands at the zone-boundary point k = (0.5, 0, 0.5) in the other. The least direct gap within one spin lies at the zone-boundary point k = (0, 0.5, 1). Here k is in the reciprocal axes of the conventional cell."]}, "run_times": {"relaxation_and_ground_state": ["The learned potential PET-MAD, first guess at the structure, which DFT may not use (41 atoms): 17 s on 4 vCPUs (AMD EPYC).", "r²SCAN+rVV10 single point, 8 runs (spin-polarised): from 5 s (41 atoms, 3×3×3 k-mesh) to 16 s (82 atoms, 16 k-points, light settings) on 16 vCPUs, summing to 62 s.", "r²SCAN+rVV10 single point (41 atoms, 16 k-points, light settings): 8 s on 4 vCPUs (AMD EPYC).", "r²SCAN+rVV10 relaxation, 6 runs (spin-polarised): from 10 s (41 atoms, 16 k-points, 6 steps) to 43 s (82 atoms, 64 k-points, 2 steps) on 16 vCPUs (AMD EPYC), summing to 1.8 min.", "r²SCAN+rVV10 single point with band energies, 2 runs (41 atoms, 128 k-points, spin-polarised): 22 s (bands at 52 k-points) and 23 s (bands at 67 k-points) on 16 vCPUs (AMD EPYC).", "r²SCAN+rVV10 single point (41 atoms, 128 k-points, spin-polarised): 24 s on 16 vCPUs (AMD EPYC).", "r²SCAN+rVV10 relaxation (41 atoms, 3×3×3 k-mesh, spin-polarised, 7 steps): 61 s on 16 vCPUs (Intel Xeon).", "Together these used 81 vCPU-minutes."]}}